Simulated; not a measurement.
{"formula": "La2Ni2ZnGa3", "space_group": "Cmmm", "property": "Bader charges", "method": {"name": "r²SCAN, with Bader's analysis of the density", "program": "our DFT code", "known_error": "In our tests on over 100 crystals, our DFT code's and VASP's mean charges of an element differed by 0.01 e in the median, and by about 0.3 e at most, in perchlorates, where our DFT code's match a calculation with all the electrons."}, "notes": ["Sites are numbered by element in the order of the structure's list, and are given only where an element's atoms differ by 0.05 e or more.", "A Bader charge is not an oxidation state: in a salt it's usually smaller, and in an alloy it also counts how the atoms share the space.", "Our own script averages the atoms' charges, and gives any maximum of the density on a bond between two like atoms of a non-metal or metalloid to those atoms.", "Electrons between the atoms, as in an electride, count as an atom's unless the density has a maximum there."], "structure": {"cell": {"a": 4.269, "b": 17.435, "c": 4.235}, "sites": [["La", "4i", 0, 0.3584, 0], ["Ni", "4j", 0, 0.0702, 0.5], ["Zn", "2c", 0.5, 0, 0.5], ["Ga", "2a", 0, 0, 0], ["Ga", "4j", 0, 0.2091, 0.5]], "relaxed_in": "r²SCAN", "starting_structure": "a calculated one, made by putting other elements into a structure from the Materials Project or the Crystallography Open Database and relaxing it with the learned potential PET-OMat"}, "values": {"mean_charges_e": {"La": 1.48, "Ni": -0.64, "Zn": -0.09, "Ga": -0.53}, "charges_of_unlike_sites_e": {"Ga1": -0.19, "Ga2": -0.69}, "mean_basin_volumes_Å3": {"La": 22.6, "Ni": 16.2, "Zn": 16.1, "Ga": 21.2}}, "ground_state": {"method": "r²SCAN", "program": "our DFT code", "energy_above_hull_meV_per_atom": 7, "magnetic_order": "none"}, "run_times": {"this_property": ["Our DFT code, r²SCAN single point with Bader charges (8 atoms, 512 k-points): 39 s on 4 vCPUs (AMD EPYC)."]}}